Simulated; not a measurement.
{"formula": "PuH3", "space_group": "P6_3/mmc", "property": "relaxed structure and formation energy", "method": {"name": "r²SCAN", "program": "dft", "known_error": "On compounds of Pa to Cm in our tests, with or without rVV10, it missed over 50 measured formation enthalpies by 0.07 to 0.08 eV per atom and 147 volumes by 2.2% on average."}, "notes": ["A learned potential took the relaxation's first steps, and DFT finished it. No distortion of lower symmetry was looked for, except any that an order of spins or orbitals brings, so the crystal may be unstable against one.", "The values with spin–orbit coupling rest on a further run, with no atom moved and the spins started along c. All the others leave it out. With Pa to Cm we haven't tested the coupling's effect on the formation energy against measurement, and it can differ much between functionals and between programs.", "The hull is built from a list of measured and predicted phases of these elements, in the same method. Most of those were relaxed by a learned potential and then loosely by DFT, which in a few left the potential's cell as it was.", "In our tests the cohesive energies of Th to Cm missed by up to 1 eV per atom.", "The density takes Pu's mass number as 244.", "The formation energy leaves out zero-point energy, which matters with so much hydrogen.", "A label such as H1 counts that element's sites, in the structure's order.", "A partly filled 5f shell has several states in r²SCAN, and a calculation can end in one that is up to 0.1 eV per atom above the lowest, with another gap and another ranking of the magnetic orders.", "The moments on plutonium are the spins alone, without the orbital moment, which opposes the spin and is usually as large or larger. The real moments on plutonium, and their order, may be quite different, or they may vanish. With five 5f electrons plutonium's real moment is about 1 μB at most, and with six it is zero, so a larger spin here doesn't mean a larger real moment.", "Plutonium has no stable isotope, so this crystal is radioactive.", "With spin–orbit coupling a gap in r²SCAN is usually too narrow, so it needn't be nearer the real one than the gap without.", "r²SCAN can choose the wrong magnetic order, or give one to a crystal that really has none."], "values": {"formation_energy_eV_per_atom": -0.592, "energy_above_hull_meV_per_atom": 0, "cohesive_energy_eV_per_atom": 3.15, "band_gap_eV": 0.17, "gap_is_direct": true, "least_direct_gap_eV": 0.17, "density_g_per_cm3": 10.03, "volume_Å3_per_atom": 10.23, "magnetic_order": "antiferromagnetic", "kind_of_order_is_decided_in_this_method": true, "net_moment_μB_per_formula_unit": 0.0, "formation_energy_with_spin_orbit_eV_per_atom": -0.589, "band_gap_with_spin_orbit_eV": 0.0, "dimensions_of_bonding": 3, "is_polar": false, "nearest_neighbours_Å": {"H–H": 2.12, "Pu–H": 2.17}, "neighbours": {"Pu": "11 H (3 at 2.17, 2 at 2.30 and 6 at 2.41 Å)", "H1": "3 Pu at 2.17 Å", "H2": "1 H at 2.12 Å and 4 Pu (1 at 2.30 and 3 at 2.41 Å)"}, "shortest_distances_of_other_pairs_Å": {"Pu–Pu": 3.75}, "lowest_mixture_of_other_formulas": [{"formula": "Pu4H11", "space_group": "I4/mmm", "share_of_atoms": 0.938, "formation_energy_eV_per_atom": -0.584, "structure_is_by_analogy": true}, {"formula": "H2", "share_of_atoms": 0.062}], "energy_above_that_mixture_meV_per_atom": -44}, "measured": ["The measured magnetic order is ferromagnetic, by magnetic susceptibility (quoted by Rudin, arXiv:1307.0764, 2013).", "A real order can be non-collinear, or repeat over a longer distance than any of the few arrangements that are calculated.", "Measured: density 9.61 g/cm³ (PuH3 type, hexagonal, X-ray).", "Measured on PuH3 (phase not stated): formation enthalpy -33 kcal/mol (298 K)."], "structure": {"cell": {"a": 3.752, "c": 6.714}, "sites": [["Pu", "2c", "1/3", "2/3", 0.25], ["H", "2b", 0, 0, 0.25], ["H", "4f", "1/3", "2/3", 0.5922]], "relaxed_in": "r²SCAN", "before_relaxation": {"source": "a calculated one from the Materials Project", "space_group": "P6_3/mmc", "cell": {"a": 3.753, "c": 6.73}, "sites": [["Pu", "2c", "1/3", "2/3", 0.25], ["H", "2b", 0, 0, 0.25], ["H", "4f", "1/3", "2/3", 0.5934]]}}, "notes_on_the_results": {"notes": ["Through its 11 H, Pu shares faces with 6 Pu, and edges with 6 Pu.", "The formation energy is relative to distorted δ-Pu (not its usual form, antiferromagnetic in r²SCAN, unlike the real metal) and H₂ molecules.", "Another structure of this formula, one built by analogy with a form of UH₃, in space group Pm-3n, lies 11 meV per atom above the crystal.", "The relaxed crystal is itself among the listed phases, one from the Materials Project, and the Materials Project or the COD lists a sample in its space group.", "The band gap is direct, at K. r²SCAN puts the filled 5f levels of plutonium too high and the empty ones too low, so the real gap may be much wider than r²SCAN's.", "With spin–orbit coupling it has no gap, as the valence and conduction bands touch."]}, "run_times": {"relaxation_and_ground_state": ["r²SCAN single point, 10 runs (spin-polarised): from 5 s (8 atoms, 144 k-points) to 29 s (16 atoms, 96 k-points, light settings) on 4 vCPUs (AMD EPYC), summing to 2.5 min.", "r²SCAN single point (32 atoms, 48 k-points, spin-polarised, light settings): 16 s on 16 vCPUs (AMD EPYC).", "r²SCAN relaxation, 2 runs (8 atoms, 600 k-points, spin-polarised): 27 s (5 steps) and 42 s (8 steps) on 16 vCPUs (AMD EPYC).", "r²SCAN single point with band energies (8 atoms, 600 k-points, bands at 129 k-points, spin-polarised): 11 s on 16 vCPUs (AMD EPYC).", "r²SCAN single point with band energies, 2 runs (8 atoms, spin-polarised): 12 s (196 k-points, bands at 8 k-points) and 19 s (600 k-points, bands at 9 k-points) on 4 vCPUs (AMD EPYC).", "r²SCAN+SOC single point with band energies (8 atoms, 196 k-points, bands at 8 k-points): 24 s on 4 vCPUs (AMD EPYC).", "r²SCAN+SOC single point with band energies (8 atoms, 196 k-points, with a search for the band edges over many further k-points): 24 s on 16 vCPUs (AMD EPYC).", "Together these used 46 vCPU-minutes."]}}